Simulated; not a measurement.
{"title": "Selective deposition: Mo(MeCp)(CO)₂(NO) [dicarbonyl(methylcyclopentadienyl)(nitrosyl)molybdenum] on a layer of the inhibitor SiMe₂(NMe₂)₂ [bis(dimethylamino)dimethylsilane] on bare TiN(100)", "layer": {"each_molecule_binds_by": "SiMe₂(NMe₂)₂ → SiC₄H₁₂N* + C₂H₆N*", "molecules_in_the_full_cell": 2, "molecules_per_nm2": 1.1, "note": "The layer is taken as given here, whether or not it would form and last at a process's temperature."}, "notation": "A star marks what is bound to the surface, and an inhibitor's group is written as its formula in square brackets.", "series": [{"series": "Selective deposition: Mo(MeCp)(CO)₂(NO) [dicarbonyl(methylcyclopentadienyl)(nitrosyl)molybdenum] on a layer of SiMe₂(NMe₂)₂ [bis(dimethylamino)dimethylsilane] on each surface", "what_changes": "the surface"}, {"series": "Selective deposition: each precursor on a layer of SiMe₂(NMe₂)₂ [bis(dimethylamino)dimethylsilane] on bare TiN(100)", "what_changes": "the precursor"}, {"series": "Selective deposition: Mo(MeCp)(CO)₂(NO) [dicarbonyl(methylcyclopentadienyl)(nitrosyl)molybdenum] on a layer of each inhibitor on bare TiN(100)", "what_changes": "the inhibitor"}], "method": {"slab": "The slab was cut from the bulk crystal, with 4 atomic layers. The lowest 2 are held at the bulk's places. Its pattern was then repeated in a wider cell. Learned potentials proposed the layer's packing. For this record DFT relaxed all but the 80 held atoms of the slab's 214 (Ti₈₀Si₂C₁₂H₃₆N₈₄), in a periodic cell of 13.36 by 13.36 Å at 90° (1.78 nm²) that is 27.5 Å high. Those atoms and that height are the full layer's.", "dft": "Plane-wave PAW DFT, with a cutoff of 540 eV (around which the plane waves fade out), a 2×2 mesh of k-points shifted from Γ by 0.5 and 0.5 of a step, Gaussian smearing of 0.2 eV and a dipole correction. Each gas is one molecule in a box, at the same cutoff. Structures were converged on r²SCAN+rVV10's own forces, to 0.05 eV/Å, or at worst 0.1, unless a doubt says otherwise, by our optimiser, in which a learned potential only chooses the next point. Each energy is then a single point with a search for lower electronic states, magnetic ones included. The values in optB88-vdW and rev-vdW-DF2 are such single points on r²SCAN+rVV10's structures, and not those methods' own minima or saddles.", "search": "The structures were proposed by the potential PET-MAD (PET-MAD-S 1.6, learned from r²SCAN without spin), with D3(BJ) added. For binding, the whole precursor was dropped on the layer from up to 26 starts, and the lowest were briefly annealed with the layer. A reaction's own start counts as bound too, unless the potential's way in to it has a hump that would hinder it. A lower start behind such a hump is noted, or listed as a reaction if it binds by over 1.8 eV. Each search's energies count from the lowest, in DFT, of a few forms of the layer alone, among them any lower one that it had itself made. These reactions were searched, unless a note says otherwise: the sort that is fastest on the clean face and up to two others, at the roomiest places that the layer leaves, and the likeliest of a few sorts of attack on the inhibitor. For each, the precursor was lowered into the layer from up to 26 starts, held with its bonds half made, and annealed. The lowest structures were climbed to saddles, or scanned along those bonds. Where the top was low, the precursor was also drawn back out by stages, to look for a higher point on its way in. DFT then converged the best path's top and its products, but didn't follow the path between them. A saddle has a negative curvature in DFT along the reacting bonds, and may have soft unstable motions besides. Where none was reached, the top is a structure that springs held, without the springs' energy, which can lie above or below the true saddle. Where the way in has a top too, the values are for the one whose free energy at 500 K is estimated to be higher, and each rate takes whichever is higher by its own method and temperature. A second learned potential also annealed some of the best structures, and its structure is used where DFT found that clearly lower. A lower pose or path, or another reaction altogether, may exist.", "states": "All of these are r²SCAN+rVV10's, unless a key names another method. An atom's number is its place in the cell, and a bonded neighbour is any atom within about 1.3 times the sum of the covalent radii, which at a saddle can be a mere contact. Energies count from the surface before the step, with any arriving gas far away. Atoms' moments are Hirshfeld's. The dipole is the whole cell's, and is positive where its positive end is on top. The room above a site is the mean distance to the inhibitors' nearest heavy atom from points 1.5, 3 and 4.5 Å above it, each counted up to 6 Å. Positions are those of the precursor and the atoms that hold it, with the vacuum along +z.", "rates": "Rates are by transition-state theory, from each named method's energies on r²SCAN+rVV10's structures, with a value for each temperature. The spread is the range of the methods' logarithms. rev-vdW-DF2 and optB88-vdW are close kin, so their agreement shows little. Gases are ideal, with their translation, rigid rotation, symmetry number and spin. Estimated vibrations come from a rule of ours, which turns a gas's rigid motions into soft vibrations and is fitted to calculated ones, so their prefactors are only typical ones. On 919 calculated states, most of them outside that fit, it misses the free energy's thermal part by 12% on average (about 13-fold in a rate at 280 °C), and by far more with bulky ligands, so it's shifted to match a like calculated state where there is one. For a bulky precursor that is bonded or reacting on an insulator's layer, that shift instead comes from fits of ours to how tightly its structure is held, made on about 4,000 calculated states. With each face left out in turn, they miss those states' thermal part by 5% on average (about threefold in a rate at 250 °C). They're less sure in the most crowded states, and at a top that is no saddle. On a conductor's layer the same fits are used, and are less sure, since they were made on insulators. They're corrected there by half of their mean miss on the clean face, for that precursor or else for others. Every site is taken to cover 0.2 nm², to match the calculated one, to ignore its neighbours and to trap each molecule that strikes it while it's empty. Desorption follows from that by detailed balance. “At once” marks a constant over kT/h, about 10¹³ s⁻¹, where this theory fails and no spread is given. A reaction's rate is how fast an unreacted site is converted for good, if that were its only reaction. A product can fall back until its by-product leaves, or until a further step uses it up, which is assumed to take a second. Only the time that a site spends unreacted is counted, unless a reaction's note says otherwise, so a rate can exceed that step's. The rate includes the wait for a molecule, so it can't exceed the collisions, and methods that all reach that limit may still differ on the barrier. Tunnelling, other conformers and a weakly bound molecule's free gliding are left out, so the spread isn't the whole error. These are single steps on an ideal face, and not rates of growth."}, "known_errors": ["This method's transition states missed our check against measurements: r²SCAN+rVV10 put 18 of 19, mostly of small molecules on silicon and metals, lower against the gas than experiments do, and was off by 0.38 eV on average (76% of their mean size, or 3.7 decades in a rate at 250 °C), and rev-vdW-DF2 by 0.30 eV (59%). A second check judged r²SCAN+rVV10's mean errors by pass marks that we fixed beforehand. Its measurements are mostly of small molecules, and its desorptions mostly of weakly bound ones, near 200 K. The 55 free-energy barriers to desorption from metals were 22% off, mostly too high, which passes, but is no better than guessing one value for all (rev-vdW-DF2 was 30% off, mostly too low, and misses). Without Au and Ag r²SCAN+rVV10's error is 32%, which would miss. The 31 on bare oxides and graphite were 18% off, which passes (rev-vdW-DF2 was 29% off, and misses). The 20 prefactors of desorption were 1.5 decades off, mostly too high, which only just passes, but is no better than guessing one value for all. The 16 free-energy barriers to a first reaction on metals were 26% off, mostly too low, which misses (rev-vdW-DF2 was 26% off, mostly too low, and misses). The 14 free-energy barriers to a layer's decomposition on metals were 51% off, mostly too high, which misses, and is no better than guessing one value for all (rev-vdW-DF2 was 50% off, and misses). The worst was four times too high, in a perfect layer that left its fragments no free site, and 3 more layers gave no value. The 10 chances that a precursor reacts at a collision were 4.2 decades off, too high in 8, which misses, and is no better than guessing one value for all (rev-vdW-DF2 was 4.0 decades off, too high in 8, and misses). About half of those references are our estimates from the dose that saturates a face, whereas the calculation is for its best site. The 12 chances that H₂ or CH₄ reacts at a collision with a metal were 1.6 decades off, too high in 12, which passes (rev-vdW-DF2 was 1.0 decades off, too high in 10, and passes). The 43 full layers' densities were 27% off, which misses. On metals the outcome was right for 42 of 43 molecules that react on heating, and 18 of 27 that leave whole, which misses. Another 5 of its slowest cases hadn't ended. No rate was checked for a precursor of Mo, Ru or Hf, on a native oxide, or for any precursor on a layer.", "The layer is one packing in a small periodic cell, on an ideal slab, and a missing molecule repeats in every cell. A real layer has a range of gaps, and boundaries and dirt, and can spread aside to make room. A co-reactant can also change it, as by hydrolysing a silane's remaining ligands. So these numbers don't say whether a real film grows. No barrier in a layer has been checked against a measurement.", "Forty cases on layers were searched again, from another seed and with twice the effort. In r²SCAN+rVV10, 76 bound states moved by 0.06 eV on average (5% of the binding), and three were lower by 0.2 to 0.9 eV. 126 reactions' tops moved by 0.15 eV (13% of their mean distance from the gas's level): 12 were lower by 0.2 to 1.3 eV, and 14 higher by 0.2 to 1.0. So the fastest rate at 250 °C moved over a hundredfold on 17 of 75 faces. Both searches share their potentials and their rules for sites, and can miss the same path.", "Outside the rates, energies are electronic ones, extrapolated to no smearing, with no zero-point, thermal or entropy terms and no spin–orbit coupling. They hold for this slab and coverage, and the slab's size wasn't varied for this case.", "These are calculated steps on ideal slabs, and no forecast of whether or where a film grows, even where the methods agree. A rule that we built on such steps called 22 of 50 published cases of selective deposition rightly (44%), where always saying “no selectivity” gets 25."], "on_the_full_layer": {"the_layer_alone": {"room_above_the_roomiest_site_Å": 3.4, "work_function_eV": 2.37, "dipole_e_Å": 0.16}, "binding": {"value": {"quantity": "adsorption energy of the whole precursor, which is negative where it binds", "eV": {"r²SCAN+rVV10": -1.49, "optB88-vdW": -1.37, "rev-vdW-DF2": -0.97}, "agreement": "The slab's 3 methods with dispersion agree on the sign, and span 0.52 eV, or 35% of r²SCAN+rVV10's value."}, "held_by": "bonding of its O to the face's Ti", "shortest_distances_Å": {"its O to the face's Ti": 1.84}, "height_of_its_Mo_above_the_undisturbed_layer's_highest_heavy_atom_Å": 1.6, "bader_charge_of_the_bound_molecule_e": -1.3, "notes_on_the_results": {"doubts": ["The whole precursor binds more strongly once it has entered between the inhibitors, which is listed as a reaction."]}}, "reactions": [{"sort": "scission of its N–O bond", "equation": "Mo(MeCp)(CO)₂(NO) → O* + C₈H₇MoNO₂*"}, {"sort": "the whole precursor's entry between the inhibitors, to bind there", "equation": "Mo(MeCp)(CO)₂(NO) → Mo(MeCp)(CO)₂(NO)*, between the inhibitors"}], "not_searched": ["No further reaction was searched, since in the learned potential the precursor reacts freely with the face itself."], "rates": {"celsius": [150, 250, 350], "gas_pressure_Pa": 10, "log10_collisions_with_a_site_per_second": [4.2, 4.2, 4.1], "the_whole_molecule": {"vibrations": "estimated", "entropy_of_adsorption_J_per_mol_K_at_250_C_and_1_bar": -217, "desorption": {"log10_prefactor_per_second_at_250_C": 19.3, "arrhenius_activation_energy_eV_at_250_C": {"r²SCAN+rVV10": 1.42, "rev-vdW-DF2": 0.9, "optB88-vdW": 1.3}, "log10_rate_constant_per_second": {"r²SCAN+rVV10": [2.3, 5.6, 7.8], "rev-vdW-DF2": [8.5, 10.6, 12.0], "optB88-vdW": [3.8, 6.8, 8.8], "spread": [6.2, 5.0, 4.2]}}, "log10_share_of_sites_taken_if_it_did_not_react": {"r²SCAN+rVV10": [0.0, -1.5, -3.7], "rev-vdW-DF2": [-4.3, -6.5, -7.9], "optB88-vdW": [-0.1, -2.6, -4.6], "spread": [4.3, 5.0, 4.2]}}, "reactions": [{"equation": "Mo(MeCp)(CO)₂(NO) → O* + C₈H₇MoNO₂*"}, {"equation": "Mo(MeCp)(CO)₂(NO) → Mo(MeCp)(CO)₂(NO)*, between the inhibitors"}]}}, "on_the_layer_with_one_molecule_missing": {"the_layer_alone": {"room_above_the_roomiest_site_Å": 6.0, "work_function_eV": 2.55, "dipole_e_Å": -0.01}, "binding": {"doubts": ["Some of these results are doubtful; see the notes after them."], "value": {"quantity": "adsorption energy of the whole precursor, which is negative where it binds", "eV": {"r²SCAN+rVV10": -3.07, "optB88-vdW": -2.77, "rev-vdW-DF2": -2.4}, "agreement": "The slab's 3 methods with dispersion agree on the sign, and span 0.67 eV, or 22% of r²SCAN+rVV10's value."}, "held_by": "bonding of its N to the face's Ti and bonding of its O to the face's Ti", "shortest_distances_Å": {"its O to the face's Ti": 2.03, "its N to the face's Ti": 1.97}, "height_of_its_Mo_above_the_undisturbed_layer's_highest_heavy_atom_Å": 0.5, "bader_charge_of_the_bound_molecule_e": -1.6, "notes": ["optB88-vdW's values are less sure, since the program warned of the bound precursor (density in vacuum).", "rev-vdW-DF2's values are less sure, since the program warned of the bound precursor (density in vacuum)."], "notes_on_the_results": {"doubts": ["The program warned of the electronic state or energy of the bound precursor (density in vacuum)."]}}, "reactions": [{"sort": "scission of its N–O bond", "equation": "Mo(MeCp)(CO)₂(NO) → O* + C₈H₇MoNO₂*", "outcome": "DFT converged a saddle. On the way in between the inhibitors, the potential found no hump that lay above both its own top of the reaction and a level 1.1 eV under the gas.", "doubts": ["Some of these results are doubtful; see the notes after them."], "values": [{"quantity": "energy of the saddle, from the layer and the gas apart", "eV": {"r²SCAN+rVV10": -2.62, "optB88-vdW": -2.3, "rev-vdW-DF2": -1.81}, "agreement": "The slab's 3 methods with dispersion agree on the sign, and span 0.81 eV, or 31% of r²SCAN+rVV10's value."}, {"quantity": "barrier, from the bound precursor to the saddle", "eV": {"r²SCAN+rVV10": 0.45, "optB88-vdW": 0.47, "rev-vdW-DF2": 0.59}, "agreement": "The slab's 3 methods with dispersion span 0.14 eV, or 31% of r²SCAN+rVV10's value."}, {"quantity": "that top less the same reaction's on the clean face, each from its own reactants apart, in its own cell and at its own best site, which needn't be the same one", "eV": {"r²SCAN+rVV10": -0.11, "optB88-vdW": -0.19, "rev-vdW-DF2": -0.06}, "agreement": "The slab's 3 methods with dispersion agree on the sign, and span 0.13 eV, or 118% of r²SCAN+rVV10's value."}, {"quantity": "reaction energy with all the products on the surface, from the layer and the gas apart", "eV": {"r²SCAN+rVV10": -3.56, "optB88-vdW": -3.33, "rev-vdW-DF2": -2.78}, "agreement": "The slab's 3 methods with dispersion agree on the sign, and span 0.78 eV, or 22% of r²SCAN+rVV10's value."}], "notes": ["optB88-vdW's values are less sure, since the program warned of the reaction's top and the products on the surface (density in vacuum).", "rev-vdW-DF2's values are less sure, since the program warned of the reaction's top and the products on the surface (density in vacuum)."], "states": [{"state": "the reaction's top", "energy_eV": -2.62, "lengths_Å": {"N206–O207": 1.71, "N206–Ti123": 1.93, "O207–Ti137": 1.77}, "height_of_its_Mo_above_the_undisturbed_layer's_highest_heavy_atom_Å": 0.4, "bonded_neighbours_Å": {"Ti123": "N206 1.93, N159 2.16, N155 2.17, N158 2.21, N156 2.27", "Ti137": "O207 1.77, N158 2.13, N155 2.13, N142 2.15, N154 2.16, N117 2.41", "N206": "O207 1.71, Ti123 1.93, Mo188 1.94", "O207": "N206 1.71, Ti137 1.77"}, "bader_charges_e": {"Ti123": 1.93, "Ti137": 2.03, "N206": -0.82, "O207": -0.81}, "work_function_eV": 3.2, "dipole_e_Å": -0.67}, {"state": "the products on the surface", "energy_eV": -3.56, "lengths_Å": {"N206–O207": 3.14, "N206–Ti123": 1.85, "O207–Ti137": 1.65}, "height_of_its_Mo_above_the_undisturbed_layer's_highest_heavy_atom_Å": 0.8, "bonded_neighbours_Å": {"Ti123": "N206 1.85, N158 2.13, N159 2.14, N155 2.16, N156 2.22, N103 2.27", "Ti137": "O207 1.65, N142 2.16, N154 2.17, N155 2.21, N158 2.21", "N206": "Mo188 1.84, Ti123 1.85", "O207": "Ti137 1.65"}, "bader_charges_e": {"Ti123": 1.92, "Ti137": 2.02, "N206": -1.04, "O207": -0.98}, "work_function_eV": 3.13, "dipole_e_Å": -0.61}], "positions_Å": {"the reaction's top": "N117 9.35 8.02 10.24; Ti123 11.99 9.30 12.88; Ti124 14.64 10.69 12.33; Ti132 10.69 12.04 12.34; Ti137 9.39 8.01 12.65; N142 8.69 6.00 12.34; N154 7.36 8.68 12.36; N155 10.02 10.02 12.33; N156 12.69 11.39 12.33; N158 11.35 7.30 12.22; N159 14.00 8.67 12.37; Mo188 11.91 9.80 15.75; C189 10.59 9.08 17.64; C190 11.50 8.00 17.42; C191 11.13 6.62 17.00; C192 12.80 8.50 17.63; C193 12.71 9.87 18.01; C194 11.34 10.22 18.03; H195 9.52 9.02 17.54; H196 10.73 6.05 17.85; H197 12.01 6.08 16.63; H198 10.38 6.64 16.21; H199 13.71 7.93 17.52; H200 13.54 10.52 18.24; H201 10.94 11.20 18.27; C202 11.15 11.34 15.00; O203 10.70 12.35 14.50; C204 13.50 10.35 14.90; O205 14.57 10.76 14.49; N206 11.39 8.42 14.49; O207 9.74 8.01 14.38"}, "notes_on_the_results": {"doubts": ["Its saddle wasn't followed down to the reactants and the products.", "The program warned of the electronic state or energy of the reaction's top (density in vacuum).", "The program warned of the electronic state or energy of the products on the surface (density in vacuum)."]}}], "not_searched": ["No further reaction was searched, since in the learned potential the precursor reacts freely with the face itself."], "rates": {"celsius": [150, 250, 350], "gas_pressure_Pa": 10, "log10_collisions_with_a_site_per_second": [4.2, 4.2, 4.1], "the_whole_molecule": {"vibrations": "estimated", "entropy_of_adsorption_J_per_mol_K_at_250_C_and_1_bar": -224, "desorption": {"log10_prefactor_per_second_at_250_C": 19.6, "arrhenius_activation_energy_eV_at_250_C": {"r²SCAN+rVV10": 3.01, "rev-vdW-DF2": 2.34, "optB88-vdW": 2.71}, "log10_rate_constant_per_second": {"r²SCAN+rVV10": [-16.2, -9.3, -4.7], "rev-vdW-DF2": [-8.2, -2.9, 0.7], "optB88-vdW": [-12.6, -6.4, -2.3], "spread": [8.0, 6.4, 5.4]}}, "log10_share_of_sites_taken_if_it_did_not_react": {"r²SCAN+rVV10": [0.0, 0.0, 0.0], "rev-vdW-DF2": [0.0, 0.0, 0.0], "optB88-vdW": [0.0, 0.0, 0.0], "spread": [0.0, 0.0, 0.0]}}, "reactions": [{"equation": "Mo(MeCp)(CO)₂(NO) → O* + C₈H₇MoNO₂*", "vibrations": "estimated", "over_its_transition_state_from_the_bound_molecule": {"log10_prefactor_per_second_at_250_C": 12.5, "arrhenius_activation_energy_eV_at_250_C": {"r²SCAN+rVV10": 0.44, "rev-vdW-DF2": 0.58, "optB88-vdW": 0.45}, "log10_rate_constant_per_second": {"r²SCAN+rVV10": [7.3, 8.3, 9.0], "rev-vdW-DF2": [5.7, 7.0, 7.9], "optB88-vdW": [7.1, 8.2, 8.9], "spread": [1.6, 1.3, 1.1]}}, "log10_reverse_rate_constant_per_second": {"r²SCAN+rVV10": [1.0, 3.1, 4.6], "rev-vdW-DF2": [0.8, 2.9, 4.4], "optB88-vdW": [0.0, 2.3, 3.9], "spread": [1.0, 0.8, 0.7]}, "log10_chance_that_a_colliding_molecule_reacts_before_it_leaves": {"r²SCAN+rVV10": [0.0, 0.0, 0.0], "rev-vdW-DF2": [0.0, 0.0, 0.0], "optB88-vdW": [0.0, 0.0, 0.0], "spread": [0.0, 0.0, 0.0]}, "log10_rate_per_site_per_second": {"r²SCAN+rVV10": [4.2, 4.1, 3.9], "rev-vdW-DF2": [4.1, 3.8, 3.4], "optB88-vdW": [4.2, 4.1, 4.1], "spread": [0.1, 0.3, 0.7]}}]}}, "run_times": ["annealing of the layer with the learned potential PET-MAD and D3(BJ), 2 runs (187 to 214 atoms): 506 to 671 s each on 16 vCPUs (AMD EPYC).", "search for the precursor's poses on the layer with the learned potential PET-MAD and D3(BJ), 2 runs (207 to 234 atoms): 1,102 to 1,193 s each on 16 vCPUs (AMD EPYC).", "search for the precursor's reaction in the layer with the learned potential PET-MAD and D3(BJ), 2 runs (207 to 234 atoms): 3,550 to 5,212 s each on 16 vCPUs (AMD EPYC).", "r²SCAN+rVV10 relaxation of a molecule in the DFT code, with the learned potential PET-MAD choosing the steps (20 atoms): 102 s on 16 vCPUs (Intel Xeon).", "r²SCAN+rVV10 single point of a molecule in the DFT code, with a search for lower electronic states (20 atoms): 65 s on 16 vCPUs (AMD EPYC).", "r²SCAN+rVV10 relaxation, with the learned potential PET-MAD choosing the steps, 11 runs (187 to 234 atoms): 135 to 1,892 s each on 16 vCPUs (AMD EPYC, Intel Xeon).", "anneals by molecular dynamics, and relaxations with a learned potential, and not DFT, 4 runs (207 to 234 atoms): 149 to 228 s each on one shared H100.", "r²SCAN+rVV10 single point, with a search for lower electronic states, 9 runs (187 to 234 atoms): 1,059 to 7,473 s each on 16 vCPUs (AMD EPYC, Intel Xeon).", "r²SCAN+rVV10 held relaxation, with the learned potential PET-MAD choosing the steps (234 atoms): 1,176 s on 16 vCPUs (AMD EPYC).", "r²SCAN+rVV10 held relaxation, with the learned potential PET-MAD choosing the steps (234 atoms): 1,558 s on 32 vCPUs (Intel Xeon).", "r²SCAN+rVV10 single point, with a search for lower electronic states, 2 runs (234 atoms): 1,396 to 1,491 s each on 32 vCPUs (Intel Xeon).", "r²SCAN+rVV10 search for a saddle in the DFT code, with the learned potential PET-MAD choosing the steps, 4 runs (207 to 234 atoms): 507 to 1,482 s each on 16 vCPUs (AMD EPYC, Intel Xeon).", "a run of the DFT code that needed more memory (234 atoms): 715 s on 16 vCPUs (AMD EPYC).", "rev-vdW-DF2 single point, with a search for lower electronic states, 7 runs (187 to 234 atoms): 373 to 2,856 s each on 16 vCPUs (AMD EPYC, Intel Xeon).", "optB88-vdW single point, with a search for lower electronic states, 7 runs (187 to 234 atoms): 500 to 2,315 s each on 16 vCPUs (AMD EPYC, Intel Xeon).", "rev-vdW-DF2 single point of a molecule in the DFT code, with a search for lower electronic states (20 atoms): 19 s on 16 vCPUs (AMD EPYC).", "optB88-vdW single point of a molecule in the DFT code, with a search for lower electronic states (20 atoms): 22 s on 16 vCPUs (AMD EPYC).", "rev-vdW-DF2 single point, with a search for lower electronic states, 3 runs (234 atoms): 303 to 839 s each on 32 vCPUs (AMD EPYC, Intel Xeon).", "optB88-vdW single point, with a search for lower electronic states, 3 runs (234 atoms): 427 to 945 s each on 32 vCPUs (AMD EPYC, Intel Xeon)."]}